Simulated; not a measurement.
{"formula": "SrMgPtZn2", "space_group": "Imm2", "property": "orbital make-up of the electronic states", "method": {"name": "r²SCAN, with Löwdin's projections of the states", "program": "our DFT code", "known_error": "In our tests on 61 crystals, our DFT code and VASP agreed within 0.05 eV on a centre and 1 point on a share nine times in ten, but another choice of orbitals often changes a share by 10 to 60% of itself, and typically moves a centre by 0.1 eV, or by 0.3 for an early metal's d and 0.7 for a metal's p."}, "notes": ["Our DFT code projects the states on free atoms' orbitals, made orthogonal by Löwdin's method, and our own script averages over energy, so counts and shares are approximate.", "A shell's centre is the mean energy of the middle 80% of its filled states, over all its element's atoms, and its marks are the means around their 10% and 90% points. Its count includes its share of the bonds, so a formally empty shell has one too.", "In our tests against measurement (in arXiv:1505.05245 and arXiv:2007.11150), r²SCAN put the d states of Zn and Cd 1.6 to 3.2 eV too high.", "Energies are from the Fermi level, and states are counted down to −12 eV, or −17 for Zn 3d. A shell may have gaps between its marks, so its centre is a mean and needn't be a level. Weight in a distant band can pull a mark far out, and the centre too.", "Densities of states are of both spins, and are converged to about 5%, except beside narrow peaks and in dips. Those at the Fermi level are averaged over about 0.1 eV, so beside a steep edge they take in its tail.", "The empty d shell of Sr is projected on for the shares, and not for the counts.", "The d shell of Sr is wide enough to take in part of the neighbours' states, so its weight at the Fermi level can be too high.", "These states are calculated without spin–orbit coupling, which would split Pt 5d."], "caution": "Some of these results are doubtful; see the notes after them.", "structure": {"cell": {"a": 4.256, "b": 4.284, "c": 11.607}, "sites": [["Sr", "2a", 0, 0, 0], ["Mg", "2b", 0, 0.5, 0.2389], ["Pt", "2a", 0, 0, 0.6051], ["Zn", "2a", 0, 0, 0.3868], ["Zn", "2b", 0, 0.5, 0.7385]], "relaxed_in": "r²SCAN", "starting_structure": "a calculated one from the Alexandria database"}, "values": {"filled_shells": {"Pt 5d": {"electrons_per_atom": 9.5, "centre_eV": -3.16, "lower_mark_eV": -4.1, "upper_mark_eV": -2.3}, "Zn 3d": {"electrons_per_atom": 10.0, "centre_eV": -7.39, "lower_mark_eV": -7.6, "upper_mark_eV": -7.1}}, "states_at_the_fermi_level_per_eV_per_atom": 0.41, "mean_states_per_eV_per_atom_in_ranges_from_the_fermi_level": {"−1.5 to 0 eV": 0.35, "−0.3 to 0 eV": 0.39, "0 to 0.3 eV": 0.46, "0 to 1.5 eV": 0.49}, "shares_at_the_fermi_level_percent": {"Sr 4d": 27, "Pt 5d": 7, "Zn 3d": 1, "the rest": 65}, "states_at_the_fermi_level_per_eV_per_atom_of_its_element": {"Sr 4d": 0.55, "Pt 5d": 0.15, "Zn 3d": 0.007}}, "ground_state": {"method": "r²SCAN", "program": "our DFT code", "energy_above_hull_meV_per_atom": 47, "magnetic_order": "none"}, "notes_on_the_results": {"notes": ["Within 1.5 eV of the Fermi level the density of states, per eV and atom and averaged over about 0.1 eV, is highest (0.53) at +1.00 eV. Within 1.5 eV of the Fermi level it is lowest (0.21) at −1.40 eV.", "The rest of the states lies in shells that aren't named, such as most elements' outer s, or in no orbital, as between the atoms. At the Fermi level it is so large that the named shells are a poor description. Most metals' empty p shells aren't projected on, so their neighbours' counts and shares take in part of that weight."]}, "run_times": {"this_property": ["Our DFT code, r²SCAN single point with density of states, 2 runs (5 atoms, 9×9×9 k-mesh, 17×17×17 k-mesh for the density of states): 32 s each on 16 vCPUs (AMD EPYC).", "Of these, the runs added for the analysis of the shells (methods run: r²SCAN) used 8.5 vCPU-minutes.", "Of these, the runs added for the analysis of the Fermi level (methods run: r²SCAN) used 8.5 vCPU-minutes.", "A calculation may also rest on runs that weren't added for it."]}}